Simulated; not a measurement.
{"material": "amorphous SiO₂/largely crystalline HfO₂ with an oxide layer of 75% C and 25% Lu", "family": "dipole layers between amorphous silica and largely crystalline hafnia", "design": {"dopant": "Lu", "codopant": "C", "share": 75}, "added_cations_1e14_per_cm2": {"C": 5.44, "Lu": 1.81}, "method": "Learned potentials made this structure. NEP89 quenched the two films, and PET-MAD relaxed them, and then, with every mass set to 25 u, melted the middle of the stack at 5000 K, held it at 3200 K for 4.5 ps, cooled it to 1400 K in 9 ps and then to 100 K, and relaxed it. r²SCAN at 500 eV (PAW, Γ point, dipole correction) then relaxed it for up to 12 steps, towards 0.12 eV/Å. Atoms tagged 0 stayed where the potentials put them, and those tagged 2 moved as one body. The undoped stacks' and crystalline oxides' values were calculated beforehand in the DFT code, with the same PAW files. A threshold shift is the vacuum step of a blank, which is the same stack with a layer of HfO₂, less this stack's. In trials with C alone, no chain of bonds joined the silica to the hafnia in 12 of 16 cells. The shift of such a cell is that of two separate faces with the oxide between them, and not of a bonded gate stack. About half of the carbon was free CO₂.", "check_against_measurements": "This method missed its check: for six elements, differences between mean shifts were 0.32 V off, where 0.25 was allowed and predicting no change gives 0.44. That supports a large change's direction, and not its size. The other quantities are unchecked. No measured shift was compared for C. No measured shift was compared for Lu.", "limits": "There is no silicon channel, gate metal or fixed charge, and the layer was put at the interface by hand. The potentials have no explicit long-range electrostatics. PET-MAD's energies favour large dipoles more than r²SCAN's do, so it probably exaggerates differences between layers. The slab's free faces can set its gap. The melt's height is fixed by an assumed volume for each oxide, which the added thickness mostly repeats.", "note": "This is one small glass. Its step scatters from glass to glass by 0.6 to 1.2 V, depending on the layer, so only the mean of many is a prediction. A state's shares are as the DFT code divides it among the atoms, and another division would give other shares.", "zero_of_the_shifts": "The blank only adds HfO₂ to HfO₂, which should shift nothing, yet its vacuum step lies 0.26 ± 0.05 V from that of the stack with no layer, for an unknown cause. So the zero of these shifts is unsure by about that much, and those from the blank were mostly more negative than the measured ones.", "threshold_shift_of_all_cells_V": {"mean": -0.466, "standard_error": 0.112, "cells": 119, "mean_from_the_stack_with_no_layer": -0.196}, "r2SCAN": {"vacuum_step_hafnia_less_silica_eV": 0.292, "slab_gap_eV": 3.557, "highest_filled_state_shares": {"O": 0.94, "Si": 0.0, "Hf": 0.05, "Lu": 0.0, "C": 0.0}, "lowest_empty_state_shares": {"O": 0.7, "Si": 0.28, "Hf": 0.01, "Lu": 0.01, "C": 0.01}, "threshold_shift_V": -1.918, "largest_force_left_eV_per_angstrom": 0.37, "dopants": {"C": {"effective_coordination_number": 2.08, "oxygen_bond_angstrom": 1.178, "share_of_its_oxygens_on_Si": 0.0, "share_of_its_oxygens_on_Hf": 0.23}, "Lu": {"effective_coordination_number": 5.79, "oxygen_bond_angstrom": 2.24, "share_of_its_oxygens_on_Si": 0.08, "share_of_its_oxygens_on_Hf": 0.83}}, "Si_O_Si_bridges": 48, "oxygens_on_one_Si": 0, "O_O_bonds": 0}, "structure_from_the_learned_potentials": {"cell_angstrom": [10.5, 10.5, 30.0], "elements": "O Si O O O O O O O O O O O Si Si Si O O Si Si O O O O Si Si O Si Si O Si O Si O O O O Si O Si Si O O O Si O O O O O Si O O O O O O O Si O Si O Si O O Si Si Si Si O O O O Hf O O O Hf O O O Hf O O Hf O O Hf Hf O O Hf O O O O Hf O O O O Hf Hf O Hf O Hf Hf O Hf O O O Hf O O Hf O O Hf O O O Hf Hf O Hf O O O O Hf Hf O O Hf O O O O O Hf O O O O Lu O C O O O Lu C O C O O O O O O O C C O C", "tags": "10011000111011110011001000001110011011000111110101101001111000011100110012112122211122112221111112212122222121121222112122112111221221122111222111111111111111111111111", "positions_angstrom": [[7.658, 9.014, 12.076], [8.002, 7.991, 6.037], [7.133, 3.147, 7.408], [7.886, 6.585, 9.487], [0.941, 5.699, 10.426], [8.863, 3.274, 5.5], [6.727, 7.056, 5.65], [1.797, 2.548, 8.487], [9.769, 7.202, 12.01], [4.296, 5.617, 12.663], [3.129, 6.884, 10.79], [3.029, 1.208, 6.573], [10.238, 9.802, 12.122], [6.45, 10.087, 11.746], [9.87, 3.208, 11.793], [3.12, 6.738, 12.408], [7.755, 9.486, 5.375], [6.931, 1.698, 5.151], [4.755, 4.653, 11.381], [3.497, 9.62, 12.118], [6.109, 5.636, 7.783], [7.339, 0.576, 7.511], [10.336, 3.264, 10.247], [2.779, 5.827, 8.388], [5.842, 5.8, 6.196], [6.678, 1.872, 8.278], [9.803, 2.257, 7.956], [6.895, 0.259, 5.952], [4.806, 9.157, 9.485], [1.643, 6.295, 12.896], [0.36, 5.986, 11.94], [10.271, 7.116, 8.168], [10.006, 3.238, 6.637], [2.226, 0.142, 12.266], [5.551, 3.296, 11.799], [5.298, 10.439, 5.955], [5.798, 5.412, 10.417], [6.914, 2.484, 11.389], [10.113, 4.796, 7.083], [2.876, 5.554, 6.789], [8.895, 7.682, 8.826], [7.019, 2.204, 9.802], [8.255, 3.218, 11.88], [6.056, 9.975, 10.164], [9.201, 8.679, 11.579], [0.123, 1.896, 12.424], [8.03, 8.326, 7.621], [3.36, 4.358, 10.552], [1.516, 6.285, 6.204], [5.027, 9.99, 12.574], [0.711, 0.539, 11.717], [4.183, 9.732, 8.12], [6.98, 1.052, 12.12], [0.881, 2.665, 5.988], [4.234, 6.1, 6.065], [9.246, 8.762, 9.962], [3.24, 8.252, 13.046], [3.59, 9.318, 10.543], [2.502, 5.636, 9.952], [3.01, 3.944, 6.595], [10.464, 6.344, 6.744], [6.355, 4.455, 5.38], [4.367, 0.51, 7.158], [10.255, 4.604, 12.506], [0.63, 0.816, 10.092], [6.298, 6.348, 9.214], [2.219, 2.569, 6.907], [7.271, 3.165, 5.795], [0.381, 2.172, 9.195], [5.389, 7.684, 9.224], [9.401, 7.14, 5.738], [5.075, 1.674, 8.061], [4.508, 4.394, 17.836], [9.184, 10.077, 24.421], [5.748, 7.071, 19.301], [4.004, 9.939, 20.993], [5.684, 8.613, 23.028], [9.065, 5.865, 20.745], [2.184, 0.836, 22.841], [2.185, 3.361, 23.029], [7.434, 0.87, 24.797], [0.618, 3.04, 19.339], [8.577, 1.161, 16.992], [9.069, 7.081, 19.179], [7.433, 7.494, 23.318], [3.932, 6.121, 24.789], [7.449, 7.261, 21.243], [4.014, 3.132, 19.31], [2.184, 10.078, 24.422], [3.935, 8.929, 24.849], [9.182, 0.83, 22.838], [4.102, 8.45, 19.497], [10.27, 4.433, 17.422], [5.748, 9.623, 19.173], [0.536, 2.069, 21.07], [7.475, 1.863, 21.234], [5.752, 0.682, 20.683], [3.934, 0.871, 24.792], [2.184, 8.611, 23.03], [8.545, 3.624, 14.898], [5.685, 6.087, 22.836], [2.092, 5.786, 20.735], [3.934, 2.246, 23.322], [9.184, 3.356, 23.033], [5.684, 4.83, 24.418], [7.431, 3.68, 24.848], [3.932, 7.497, 23.319], [1.768, 0.206, 17.412], [7.433, 8.928, 24.844], [3.191, 5.845, 17.667], [3.857, 2.002, 21.203], [0.435, 3.678, 24.848], [0.237, 1.715, 17.456], [5.685, 10.079, 24.421], [9.186, 8.608, 23.03], [0.431, 6.119, 24.798], [9.068, 0.585, 20.708], [3.854, 7.205, 21.173], [9.187, 6.08, 22.837], [2.3, 0.512, 20.771], [2.178, 6.085, 22.839], [3.935, 3.68, 24.847], [0.196, 4.664, 20.494], [7.444, 8.509, 19.559], [0.434, 7.491, 23.323], [3.899, 7.767, 17.486], [5.773, 5.783, 20.787], [0.975, 8.956, 17.064], [0.435, 8.927, 24.849], [7.433, 6.122, 24.789], [5.085, 8.658, 15.155], [2.184, 4.829, 24.421], [7.433, 2.243, 23.323], [0.483, 7.144, 21.183], [2.138, 4.395, 18.978], [0.434, 2.242, 23.322], [5.684, 3.363, 23.027], [9.042, 9.717, 19.131], [5.22, 3.336, 14.924], [2.194, 6.981, 19.167], [5.687, 0.837, 22.84], [9.184, 4.828, 24.421], [0.432, 0.868, 24.793], [2.948, 3.158, 14.498], [7.436, 9.89, 21.04], [2.989, 10.428, 16.024], [2.714, 8.274, 15.808], [2.32, 1.798, 19.028], [7.147, 6.861, 16.901], [6.179, 0.174, 15.476], [7.319, 7.996, 17.115], [2.37, 6.159, 15.996], [0.353, 8.446, 19.312], [5.616, 9.687, 15.326], [4.062, 4.687, 20.659], [9.408, 1.57, 17.726], [2.425, 9.716, 19.068], [9.23, 2.019, 19.007], [6.985, 5.743, 16.694], [7.432, 4.774, 20.476], [0.465, 10.058, 20.793], [9.907, 6.114, 15.877], [5.494, 1.906, 19.163], [7.982, 4.486, 14.363], [4.085, 3.246, 14.714], [7.438, 5.364, 13.838], [10.104, 5.273, 16.633]]}, "structure_after_r2SCAN": {"cell_angstrom": [10.5, 10.5, 30.0], "elements": "O Si O O O O O O O O O O O Si Si Si O O Si Si O O O O Si Si O Si Si O Si O Si O O O O Si O Si Si O O O Si O O O O O Si O O O O O O O Si O Si O Si O O Si Si Si Si O O O O Hf O O O Hf O O O Hf O O Hf O O Hf Hf O O Hf O O O O Hf O O O O Hf Hf O Hf O Hf Hf O Hf O O O Hf O O Hf O O Hf O O O Hf Hf O Hf O O O O Hf Hf O O Hf O O O O O Hf O O O O Lu O C O O O Lu C O C O O O O O O O C C O C", "tags": "10011000111011110011001000001110011011000111110101101001111000011100110012112122211122112221111112212122222121121222112122112111221221122111222111111111111111111111111", "positions_angstrom": [[7.651, 8.987, 12.043], [8.002, 7.991, 6.037], [7.133, 3.147, 7.408], [7.89, 6.584, 9.483], [0.975, 5.715, 10.428], [8.863, 3.274, 5.5], [6.727, 7.056, 5.65], [1.797, 2.548, 8.487], [9.778, 7.199, 11.988], [4.306, 5.539, 12.672], [3.18, 6.853, 10.833], [3.029, 1.208, 6.573], [10.22, 9.811, 12.106], [6.47, 10.085, 11.701], [9.905, 3.21, 11.798], [3.168, 6.699, 12.462], [7.755, 9.486, 5.375], [6.931, 1.698, 5.151], [4.775, 4.618, 11.375], [3.525, 9.613, 12.087], [6.109, 5.636, 7.783], [7.339, 0.576, 7.511], [10.359, 3.265, 10.244], [2.779, 5.827, 8.388], [5.842, 5.8, 6.196], [6.678, 1.872, 8.278], [9.803, 2.257, 7.956], [6.895, 0.259, 5.952], [4.815, 9.139, 9.472], [1.657, 6.345, 12.897], [0.389, 6.002, 11.94], [10.271, 7.116, 8.168], [10.006, 3.238, 6.637], [2.226, 0.093, 12.249], [5.572, 3.252, 11.759], [5.298, 10.439, 5.955], [5.816, 5.398, 10.422], [6.955, 2.472, 11.38], [10.113, 4.796, 7.083], [2.876, 5.554, 6.789], [8.895, 7.682, 8.826], [7.049, 2.201, 9.788], [8.29, 3.212, 11.87], [6.068, 9.967, 10.122], [9.204, 8.672, 11.57], [0.17, 1.902, 12.421], [8.03, 8.326, 7.621], [3.386, 4.336, 10.527], [1.516, 6.285, 6.204], [5.034, 10.07, 12.503], [0.714, 0.529, 11.716], [4.183, 9.732, 8.12], [7.055, 1.025, 12.075], [0.881, 2.665, 5.988], [4.234, 6.1, 6.065], [9.249, 8.767, 9.952], [3.406, 8.235, 13.042], [3.592, 9.287, 10.519], [2.535, 5.637, 9.965], [3.01, 3.944, 6.595], [10.464, 6.344, 6.744], [6.355, 4.455, 5.38], [4.367, 0.51, 7.158], [10.303, 4.608, 12.491], [0.632, 0.813, 10.09], [6.303, 6.335, 9.22], [2.219, 2.569, 6.907], [7.271, 3.165, 5.795], [0.382, 2.167, 9.195], [5.388, 7.667, 9.211], [9.401, 7.14, 5.738], [5.075, 1.674, 8.061], [5.367, 4.428, 17.251], [10.284, 10.244, 24.074], [6.861, 7.268, 18.936], [5.09, 10.1, 20.648], [6.784, 8.781, 22.681], [10.155, 6.066, 20.398], [3.284, 1.004, 22.494], [3.285, 3.529, 22.683], [8.535, 1.038, 24.45], [1.675, 3.24, 19.033], [9.635, 1.417, 16.652], [10.154, 7.28, 18.818], [8.534, 7.662, 22.971], [5.033, 6.288, 24.442], [8.549, 7.447, 20.893], [5.088, 3.295, 18.886], [3.285, 10.246, 24.076], [5.036, 9.096, 24.502], [10.282, 0.998, 22.491], [5.188, 8.619, 19.138], [11.111, 4.715, 17.255], [6.824, 9.815, 18.831], [1.632, 2.257, 20.737], [8.56, 2.044, 20.874], [6.833, 0.873, 20.327], [5.035, 1.038, 24.446], [3.285, 8.779, 22.683], [8.603, 3.896, 14.843], [6.785, 6.255, 22.489], [3.173, 5.995, 20.383], [5.034, 2.413, 22.975], [10.284, 3.524, 22.686], [6.785, 4.998, 24.071], [8.531, 3.848, 24.501], [5.033, 7.664, 22.972], [2.852, 0.481, 17.089], [8.533, 9.096, 24.498], [4.155, 5.983, 17.271], [4.942, 2.184, 20.83], [1.536, 3.845, 24.501], [1.3, 1.963, 17.103], [6.785, 10.247, 24.074], [10.286, 8.775, 22.683], [1.532, 6.286, 24.451], [10.142, 0.779, 20.367], [4.946, 7.373, 20.807], [10.288, 6.248, 22.49], [3.409, 0.693, 20.427], [3.279, 6.252, 22.492], [5.035, 3.848, 24.5], [1.269, 4.847, 20.194], [8.532, 8.717, 19.223], [1.534, 7.659, 22.976], [4.954, 7.878, 17.115], [6.894, 5.985, 20.439], [2.002, 9.236, 16.761], [1.535, 9.095, 24.502], [8.534, 6.289, 24.442], [6.06, 8.816, 14.779], [3.284, 4.996, 24.074], [8.533, 2.411, 22.976], [1.58, 7.334, 20.826], [3.172, 4.608, 18.657], [1.535, 2.41, 22.975], [6.784, 3.53, 22.68], [10.118, 9.928, 18.781], [5.842, 2.8, 14.722], [3.264, 7.183, 18.809], [6.787, 1.004, 22.494], [10.285, 4.996, 24.074], [1.532, 1.036, 24.446], [3.541, 2.95, 15.024], [8.521, 10.071, 20.699], [4.037, 10.635, 15.681], [3.662, 8.482, 15.544], [3.381, 1.998, 18.663], [7.895, 7.284, 16.547], [7.153, 0.304, 15.27], [8.337, 8.348, 16.78], [3.249, 6.38, 15.646], [1.436, 8.653, 18.951], [6.583, 9.834, 15.051], [5.215, 4.89, 20.161], [10.481, 1.803, 17.385], [3.549, 9.928, 18.688], [10.307, 2.216, 18.676], [7.517, 6.237, 16.254], [8.538, 4.971, 20.104], [1.57, 10.256, 20.416], [10.486, 6.268, 15.653], [6.583, 2.095, 18.79], [7.919, 4.609, 14.243], [4.698, 2.87, 14.882], [7.249, 5.326, 13.619], [10.805, 5.501, 16.45]]}, "run_times": ["melt and quench of 2 cells with the learned potential PET-MAD, 64 runs (167 atoms): 2,391 to 5,762 s each on 4 vCPUs (AMD EPYC, Intel Xeon).", "r²SCAN relaxation, 122 runs (167 atoms): 195 to 1,183 s each on 16 vCPUs (AMD EPYC, Intel Xeon).", "HSE06 single point, 4 runs (167 atoms): 502 to 599 s each on 16 vCPUs (AMD EPYC).", "r²SCAN relaxation (167 atoms): 534 s on 16 vCPUs (AMD EPYC)."]}